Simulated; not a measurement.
{"formula": "KI", "space_group": "Fm-3m", "property": "the elastic constants, and the bulk, shear and Young's moduli, in a hybrid", "method": {"name": "small strains in a hybrid, starting from the crystal as relaxed in r²SCAN0", "program": "dft", "run_in": "r²SCAN0", "as_run": ["The DFT code strained the relaxed crystal in r²SCAN0. Its stresses are corrected for a coarse k-mesh by runs of r²SCAN."], "in_general": "The crystal is strained slightly along each independent direction, in the hybrid that relaxed it and its own magnetic order. Each cell's atoms are relaxed on a coarse k-mesh, and r²SCAN's change of stress on a fine one corrects for that, except in a magnetic or correlated insulator, or where a strain nearly closes r²SCAN's gap. The moduli are Hill's means at 0 K. The DFT code relaxes the crystal and each strained cell's atoms, and gives the stresses. Our own scripts combine them and fit the constants."}, "notes": ["The DFT code strained the relaxed crystal in r²SCAN0. Its stresses are corrected for a coarse k-mesh by runs of r²SCAN."], "caution": "Some of these results are doubtful; see the notes after them.", "structure": {"cell": {"a": 7.09}, "sites": [["K", "4a", 0, 0, 0], ["I", "4b", 0.5, 0.5, 0.5]], "relaxed_in": "r²SCAN0", "starting_structure": "a measured one from the Crystallography Open Database"}, "values": {"bulk_modulus_in_GPa": 12, "shear_modulus_in_GPa": 7, "Young's_modulus_in_GPa": 17}, "notes_on_the_results": {"notes": ["Elastic constants in GPa (atoms relaxed under strains of about 1%): C₁₁ = 29.9, C₁₂ = 3.4, C₄₄ = 4.0.", "A polycrystal, by Hill's mean: bulk modulus 12.2 GPa, shear modulus 6.6 GPa, Young's modulus 16.8 GPa, Poisson's ratio 0.27. The crystal is so anisotropic that the mean is only a rough guide, since Reuss's and Voigt's bounds put the shear modulus between 5.5 and 7.7 GPa.", "Held at the hybrid's lattice and not its own, and with its atoms relaxed, r²SCAN gives a bulk modulus of 12.5 GPa and a shear modulus of 6.7 GPa."]}, "run_times": {"this_calculation": ["r²SCAN relaxation in a fixed cell for the elastic constants, 3 runs (2 atoms, 6×6×6 k-mesh, 1 step): 2 to 3 s each on 4 vCPUs (AMD EPYC), summing to 8 s.", "r²SCAN0 relaxation in a fixed cell for the elastic constants, 2 runs (2 atoms, 3×3×3 k-mesh, 1 step): 4 to 6 s each on 16 vCPUs (AMD EPYC).", "r²SCAN single point for the elastic constants, 4 runs (2 atoms): from 1 s (3×3×3 k-mesh) to 2 s (6×6×6 k-mesh) on 4 vCPUs (AMD EPYC), summing to 6 s.", "Together these used 3.6 vCPU-minutes."]}}